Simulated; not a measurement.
{"material": "amorphous SiO₂/largely crystalline HfO₂ with an oxide layer of 75% Tc and 25% Be", "family": "dipole layers between amorphous silica and largely crystalline hafnia", "design": {"dopant": "Be", "codopant": "Tc", "share": 75}, "added_cations_1e14_per_cm2": {"Be": 1.81, "Tc": 5.44}, "method": "Learned potentials made this structure. NEP89 quenched the two films, and PET-MAD relaxed them, and then, with every mass set to 25 u, melted the middle of the stack at 5000 K, held it at 3200 K for 4.5 ps, cooled it to 1400 K in 9 ps and then to 100 K, and relaxed it. r²SCAN at 500 eV (PAW, Γ point, dipole correction) then relaxed it for up to 12 steps, towards 0.12 eV/Å. Atoms tagged 0 stayed where the potentials put them, and those tagged 2 moved as one body. The undoped stacks' and crystalline oxides' values were calculated beforehand in the DFT code, with the same PAW files. A threshold shift is the vacuum step of a blank, which is the same stack with a layer of HfO₂, less this stack's. In trials with Tc alone, no chain of bonds joined the silica to the hafnia in 8 of 11 cells. The shift of such a cell is that of two separate faces with the oxide between them, and not of a bonded gate stack.", "check_against_measurements": "This method missed its check: for six elements, differences between mean shifts were 0.32 V off, where 0.25 was allowed and predicting no change gives 0.44. That supports a large change's direction, and not its size. The other quantities are unchecked. No measured shift was compared for Be. No measured shift was compared for Tc.", "limits": "There is no silicon channel, gate metal or fixed charge, and the layer was put at the interface by hand. The potentials have no explicit long-range electrostatics. PET-MAD's energies favour large dipoles more than r²SCAN's do, so it probably exaggerates differences between layers. The slab's free faces can set its gap. The melt's height is fixed by an assumed volume for each oxide, which the added thickness mostly repeats.", "note": "This is one small glass. Its step scatters from glass to glass by 0.6 to 1.2 V, depending on the layer, so only the mean of many is a prediction. A state's shares are as the DFT code divides it among the atoms, and another division would give other shares.", "zero_of_the_shifts": "The blank only adds HfO₂ to HfO₂, which should shift nothing, yet its vacuum step lies 0.26 ± 0.05 V from that of the stack with no layer, for an unknown cause. So the zero of these shifts is unsure by about that much, and those from the blank were mostly more negative than the measured ones.", "left_out_of_the_mean_because": "the gap was under 0.2 eV", "r2SCAN": {"vacuum_step_hafnia_less_silica_eV": -3.479, "slab_gap_eV": 0.065, "highest_filled_state_shares": {"Si": 0.04, "O": 0.93, "Hf": 0.0, "Tc": 0.0, "Be": 0.03}, "lowest_empty_state_shares": {"Si": 0.01, "O": 0.49, "Hf": 0.01, "Tc": 0.49, "Be": 0.0}, "threshold_shift_V": 1.971, "largest_force_left_eV_per_angstrom": 0.094, "dopants": {"Be": {"effective_coordination_number": 2.94, "oxygen_bond_angstrom": 1.551, "share_of_its_oxygens_on_Si": 1.0, "share_of_its_oxygens_on_Hf": 0.0}, "Tc": {"effective_coordination_number": 4.15, "oxygen_bond_angstrom": 1.751, "share_of_its_oxygens_on_Si": 0.14, "share_of_its_oxygens_on_Hf": 0.57}}, "Si_O_Si_bridges": 43, "oxygens_on_one_Si": 10, "O_O_bonds": 0}, "structure_from_the_learned_potentials": {"cell_angstrom": [10.5, 10.5, 31.0], "elements": "Si O O O O O O Si O Si O O Si O Si Si O O O O O O O Si O Si Si Si O Si O O Si O Si O O O Si Si O O O O O O Si Si O O O O O O Si Si O O O O O Si Si O O O O Si O Si O Si O Hf Hf O Hf Hf Hf O O Hf Hf O O Hf Hf O Hf O O O O O O O Hf O Hf Hf O O O Hf O O O O O O Hf O O Hf O O O Hf O O O Hf O O O Hf O Hf O O O O O O O Hf Hf O Hf Hf O O O O O O Tc O O Tc O O O O Tc Tc O Be O O Tc Be O O O O O O O O O O Tc O O", "tags": "0001010101010001011001101010100111000001011010011110001100101100101111101222212122212212112121222111122122112211111112222221122111212121122121111111111111111111111111111111111", "positions_angstrom": [[4.192, 7.309, 6.207], [10.113, 2.678, 6.883], [5.676, 0.878, 5.085], [4.356, 4.698, 12.093], [7.445, 2.252, 6.59], [2.846, 9.322, 10.638], [2.158, 2.069, 6.361], [4.244, 8.898, 11.221], [2.629, 6.923, 5.979], [10.033, 10.249, 12.332], [1.363, 6.406, 8.307], [2.344, 5.767, 10.72], [7.486, 5.762, 8.541], [6.693, 7.176, 8.428], [5.198, 10.013, 5.904], [8.392, 0.294, 9.768], [8.448, 8.192, 6.34], [7.709, 5.066, 9.972], [8.853, 5.337, 12.316], [10.499, 6.681, 5.94], [5.989, 3.708, 5.217], [3.541, 2.835, 10.484], [9.161, 9.903, 16.183], [3.377, 1.341, 7.157], [9.223, 9.13, 13.164], [1.363, 6.176, 6.679], [6.43, 1.01, 15.029], [5.959, 2.256, 5.967], [4.948, 10.093, 12.086], [1.162, 3.162, 7.043], [6.44, 9.789, 6.925], [9.238, 3.087, 11.081], [1.044, 6.335, 9.894], [5.957, 10.18, 16.026], [8.837, 1.728, 7.187], [5.156, 6.067, 5.847], [8.263, 9.516, 8.743], [6.666, 4.734, 7.587], [5.213, 7.354, 9.045], [0.068, 2.574, 11.888], [4.788, 8.552, 5.3], [5.602, 2.251, 11.921], [4.787, 6.029, 9.857], [4.737, 2.256, 7.067], [7.117, 0.483, 10.77], [1.644, 3.34, 8.598], [6.424, 5.077, 5.993], [6.123, 0.712, 12.026], [6.804, 0.609, 13.522], [3.385, 2.49, 13.217], [1.165, 2.023, 10.815], [8.926, 6.031, 7.858], [8.643, 1.626, 8.795], [3.774, 10.405, 6.573], [4.211, 3.084, 11.941], [9.018, 4.687, 10.834], [4.245, 7.67, 7.804], [7.83, 5.786, 5.492], [5.305, 8.628, 10.013], [1.404, 4.589, 6.356], [0.625, 7.763, 10.421], [10.186, 5.261, 13.242], [8.938, 6.659, 6.347], [8.978, 0.225, 6.575], [9.626, 10.481, 10.758], [2.813, 1.052, 8.654], [10.358, 5.244, 10.138], [2.28, 2.27, 9.66], [0.914, 9.346, 12.38], [3.868, 5.983, 11.215], [0.521, 3.904, 12.772], [8.029, 9.513, 7.133], [7.846, 2.415, 18.534], [9.543, 1.61, 25.489], [4.295, 9.444, 24.388], [0.796, 8.005, 25.912], [6.044, 1.609, 25.489], [8.928, 1.268, 17.338], [9.543, 6.86, 25.488], [6.61, 4.885, 19.845], [2.545, 8.327, 24.095], [7.792, 9.447, 24.391], [2.544, 6.857, 25.485], [7.065, 7.466, 18.437], [0.79, 5.564, 25.854], [0.794, 4.193, 24.386], [9.646, 0.564, 21.742], [7.789, 5.566, 25.861], [2.93, 1.244, 21.924], [0.682, 9.646, 22.128], [7.795, 2.759, 25.915], [3.093, 7.257, 21.024], [6.044, 3.079, 24.1], [2.068, 8.998, 19.31], [7.795, 8.008, 25.915], [4.293, 8.005, 25.914], [7.792, 4.196, 24.389], [4.589, 9.138, 18.257], [7.659, 8.377, 20.68], [6.073, 0.552, 21.847], [7.732, 9.672, 22.283], [2.544, 3.077, 24.094], [4.292, 2.756, 25.913], [2.108, 0.332, 18.32], [7.789, 0.317, 25.864], [9.532, 0.358, 23.904], [10.307, 8.19, 18.27], [5.73, 7.423, 20.741], [0.796, 2.755, 25.913], [2.539, 0.353, 23.903], [4.034, 8.827, 20.362], [4.343, 4.918, 22.223], [1.544, 4.867, 19.924], [2.432, 5.525, 21.72], [4.749, 1.97, 22.031], [9.366, 9.692, 20.316], [4.261, 9.781, 22.196], [0.794, 9.443, 24.387], [9.542, 8.331, 24.1], [6.039, 0.356, 23.903], [0.79, 0.314, 25.856], [4.294, 4.194, 24.386], [2.54, 5.602, 23.902], [7.734, 1.666, 21.573], [2.635, 3.23, 21.25], [6.044, 6.857, 25.488], [6.038, 5.606, 23.902], [6.131, 5.738, 21.827], [1.542, 2.35, 19.068], [3.198, 0.499, 20.1], [4.294, 0.314, 25.859], [0.902, 1.765, 21.863], [6.045, 8.33, 24.1], [4.494, 6.346, 18.498], [9.531, 5.606, 23.902], [8.087, 3.182, 20.292], [0.49, 8.385, 20.473], [9.543, 3.081, 24.1], [2.544, 1.608, 25.486], [9.523, 5.809, 21.786], [4.293, 5.563, 25.858], [9.282, 7.176, 20.274], [7.738, 4.398, 22.144], [0.654, 4.402, 22.306], [1.381, 9.043, 16.178], [10.073, 2.953, 16.826], [5.873, 10.275, 17.836], [9.798, 7.232, 15.798], [7.671, 1.632, 15.809], [10.074, 4.671, 16.498], [2.016, 2.824, 15.39], [5.036, 1.863, 15.106], [10.22, 1.305, 12.86], [7.586, 10.2, 18.153], [10.288, 8.633, 16.612], [3.137, 1.661, 14.936], [5.373, 1.321, 18.169], [10.465, 8.148, 13.008], [8.962, 5.315, 17.578], [1.085, 5.263, 16.874], [0.92, 3.228, 20.442], [1.486, 8.847, 11.022], [6.045, 9.908, 20.163], [3.139, 0.884, 16.697], [0.733, 6.89, 21.847], [9.622, 4.801, 14.767], [4.1, 7.414, 11.98], [7.77, 6.971, 22.17], [6.35, 5.197, 17.002], [2.416, 0.318, 14.271], [0.214, 0.494, 17.965], [9.706, 4.384, 20.27], [6.136, 6.0, 18.446], [0.365, 6.688, 13.312], [9.813, 2.043, 20.26]]}, "structure_after_r2SCAN": {"cell_angstrom": [10.5, 10.5, 31.0], "elements": "Si O O O O O O Si O Si O O Si O Si Si O O O O O O O Si O Si Si Si O Si O O Si O Si O O O Si Si O O O O O O Si Si O O O O O O Si Si O O O O O Si Si O O O O Si O Si O Si O Hf Hf O Hf Hf Hf O O Hf Hf O O Hf Hf O Hf O O O O O O O Hf O Hf Hf O O O Hf O O O O O O Hf O O Hf O O O Hf O O O Hf O O O Hf O Hf O O O O O O O Hf Hf O Hf Hf O O O O O O Tc O O Tc O O O O Tc Tc O Be O O Tc Be O O O O O O O O O O Tc O O", "tags": "0001010101010001011001101010100111000001011010011110001100101100101111101222212122212212112121222111122122112211111112222221122111212121122121111111111111111111111111111111111", "positions_angstrom": [[4.192, 7.309, 6.207], [10.113, 2.678, 6.883], [5.676, 0.878, 5.085], [4.362, 4.751, 12.089], [7.445, 2.252, 6.59], [2.902, 9.417, 10.64], [2.158, 2.069, 6.361], [4.284, 8.944, 11.217], [2.629, 6.923, 5.979], [10.052, 10.295, 12.29], [1.363, 6.406, 8.307], [2.332, 5.829, 10.744], [7.486, 5.762, 8.541], [6.693, 7.176, 8.428], [5.198, 10.013, 5.904], [8.41, 0.298, 9.742], [8.448, 8.192, 6.34], [7.701, 5.088, 9.99], [8.866, 5.308, 12.344], [10.499, 6.681, 5.94], [5.989, 3.708, 5.217], [3.565, 2.892, 10.42], [9.519, 10.254, 15.993], [3.377, 1.341, 7.157], [9.247, 9.136, 13.071], [1.363, 6.176, 6.679], [6.476, 1.265, 14.926], [5.959, 2.256, 5.967], [5.0, 10.13, 12.095], [1.162, 3.162, 7.043], [6.44, 9.789, 6.925], [9.283, 3.12, 11.038], [1.052, 6.406, 9.887], [5.977, 10.474, 15.99], [8.837, 1.728, 7.187], [5.156, 6.067, 5.847], [8.263, 9.516, 8.743], [6.666, 4.734, 7.587], [5.213, 7.354, 9.045], [0.092, 2.592, 11.856], [4.788, 8.552, 5.3], [5.628, 2.302, 11.869], [4.773, 6.045, 9.868], [4.737, 2.256, 7.067], [7.146, 0.502, 10.753], [1.644, 3.34, 8.598], [6.424, 5.077, 5.993], [6.155, 0.76, 11.985], [6.862, 0.729, 13.477], [3.4, 2.544, 13.114], [1.218, 2.024, 10.832], [8.926, 6.031, 7.858], [8.643, 1.626, 8.795], [3.774, 10.405, 6.573], [4.257, 3.153, 11.844], [9.021, 4.717, 10.825], [4.245, 7.67, 7.804], [7.83, 5.786, 5.492], [5.324, 8.631, 10.014], [1.404, 4.589, 6.356], [0.673, 7.862, 10.381], [10.286, 5.323, 13.122], [8.938, 6.659, 6.347], [8.978, 0.225, 6.575], [9.663, 10.524, 10.72], [2.813, 1.052, 8.654], [10.355, 5.341, 10.19], [2.295, 2.276, 9.637], [0.962, 9.438, 12.354], [3.857, 6.041, 11.216], [0.565, 3.917, 12.753], [8.029, 9.513, 7.133], [7.959, 2.719, 18.428], [9.618, 1.944, 25.371], [4.37, 9.777, 24.27], [0.871, 8.338, 25.794], [6.118, 1.942, 25.372], [9.033, 1.572, 17.229], [9.618, 7.193, 25.37], [6.682, 5.185, 19.73], [2.62, 8.661, 23.978], [7.867, 9.78, 24.273], [2.619, 7.19, 25.367], [7.164, 7.759, 18.306], [0.865, 5.898, 25.737], [0.869, 4.527, 24.268], [9.715, 0.888, 21.634], [7.864, 5.9, 25.744], [3.016, 1.525, 21.794], [0.742, 9.96, 22.028], [7.87, 3.092, 25.797], [3.285, 7.495, 20.972], [6.119, 3.413, 23.982], [2.168, 9.231, 19.307], [7.87, 8.341, 25.798], [4.368, 8.338, 25.796], [7.867, 4.53, 24.271], [4.664, 9.456, 18.185], [7.736, 8.691, 20.563], [6.16, 0.867, 21.723], [7.803, 9.996, 22.173], [2.619, 3.41, 23.976], [4.366, 3.089, 25.796], [2.221, 0.582, 18.17], [7.864, 0.651, 25.746], [9.607, 0.691, 23.786], [10.373, 8.485, 18.133], [5.83, 7.712, 20.569], [0.871, 3.089, 25.795], [2.614, 0.686, 23.785], [4.114, 9.104, 20.262], [4.439, 5.188, 22.127], [1.617, 5.172, 19.808], [2.534, 5.814, 21.621], [4.824, 2.27, 21.889], [9.425, 10.034, 20.213], [4.349, 10.087, 22.082], [0.869, 9.777, 24.269], [9.617, 8.665, 23.982], [6.114, 0.69, 23.786], [0.865, 0.648, 25.739], [4.368, 4.528, 24.269], [2.615, 5.936, 23.784], [7.806, 1.993, 21.441], [2.704, 3.533, 21.15], [6.119, 7.19, 25.37], [6.113, 5.939, 23.784], [6.204, 6.055, 21.703], [1.614, 2.662, 18.963], [3.276, 0.766, 19.986], [4.369, 0.647, 25.741], [0.995, 2.048, 21.74], [6.12, 8.663, 23.982], [4.599, 6.621, 18.285], [9.606, 5.94, 23.785], [8.159, 3.526, 20.171], [0.541, 8.714, 20.367], [9.618, 3.414, 23.982], [2.619, 1.941, 25.369], [9.606, 6.131, 21.666], [4.368, 5.896, 25.74], [9.347, 7.501, 20.166], [7.812, 4.722, 22.033], [0.72, 4.715, 22.188], [1.854, 9.624, 16.579], [10.224, 3.247, 16.835], [5.978, 10.577, 17.778], [10.573, 7.766, 15.543], [7.733, 1.847, 15.729], [10.344, 4.954, 16.449], [2.172, 3.306, 15.294], [5.104, 2.128, 14.989], [10.207, 1.345, 12.843], [7.714, 10.488, 18.015], [10.69, 9.091, 16.562], [3.154, 2.007, 14.884], [5.512, 1.624, 18.141], [10.511, 8.193, 12.879], [9.256, 5.773, 17.421], [1.375, 5.51, 16.791], [1.016, 3.546, 20.308], [1.537, 8.941, 10.986], [6.155, 10.212, 20.033], [3.274, 1.404, 16.706], [0.838, 7.195, 21.691], [9.854, 5.079, 14.755], [4.101, 7.468, 11.986], [7.835, 7.289, 22.057], [6.558, 5.446, 16.908], [2.216, 0.695, 14.465], [0.287, 0.769, 17.986], [9.758, 4.744, 20.131], [6.244, 6.294, 18.303], [0.473, 6.737, 13.088], [9.904, 2.409, 20.181]]}, "run_times": ["melt and quench of 2 cells with the learned potential PET-MAD, 64 runs (175 atoms): 2,237 to 7,540 s each on 4 vCPUs (AMD EPYC, Intel Xeon).", "r²SCAN relaxation, 126 runs (175 atoms): 213 to 1,659 s each on 16 vCPUs (AMD EPYC, Intel Xeon).", "HSE06 single point, 3 runs (175 atoms): 982 to 1,616 s each on 16 vCPUs (AMD EPYC, Intel Xeon)."]}